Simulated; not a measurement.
{"formula": "Na2Ti4O9", "space_group": "C2/m", "property": "Bader charges", "method": {"name": "r²SCAN, with Bader's analysis of the density", "program": "our DFT code", "known_error": "In our tests on over 100 crystals, our DFT code's and VASP's mean charges of an element differed by 0.01 e in the median, and by about 0.3 e at most, in perchlorates, where our DFT code's match a calculation with all the electrons."}, "notes": ["Sites are numbered by element in the order of the structure's list, and are given only where an element's atoms differ by 0.05 e or more.", "A Bader charge is not an oxidation state: in a salt it's usually smaller, and in an alloy it also counts how the atoms share the space.", "Our own script averages the atoms' charges, and gives any maximum of the density on a bond between two like atoms of a non-metal or metalloid to those atoms.", "The remaining notes are on the crystal's structure and ground state.", "In a wide-gap oxide of Ti, V, Nb, Ta, Mo or W, the gap in r²SCAN is typically 0 to 15% below the measured edge of absorption, by our tests."], "values": {"mean_charges_e": {"Na": 0.9, "Ti": 2.3, "O": -1.22}, "charges_of_unlike_sites_e": {"O1": -1.25, "O2": -1.27, "O3": -1.28, "O4": -1.27, "O5": -1.15, "O6": -1.19, "O7": -1.24, "O8": -1.21, "O9": -1.14}, "mean_basin_volumes_Å3": {"Na": 10.0, "Ti": 7.1, "O": 15.0}}, "structure": {"cell": {"a": 17.257, "b": 3.709, "c": 12.065, "beta": 107.21}, "sites": [["Na", "4i", 0.0201, 0, 0.3551], ["Na", "4i", 0.0794, 0, 0.1096], ["Ti", "4i", 0.2546, 0, 0.8347], ["Ti", "4i", 0.3012, 0, 0.6048], ["Ti", "4i", 0.3472, 0, 0.3776], ["Ti", "4i", 0.3896, 0, 0.1371], ["O", "4i", 0.1428, 0, 0.8541], ["O", "4i", 0.186, 0, 0.6381], ["O", "4i", 0.2293, 0, 0.4221], ["O", "4i", 0.2705, 0, 0.2033], ["O", "4i", 0.3244, 0, 0.9729], ["O", "4i", 0.3427, 0, 0.7588], ["O", "4i", 0.3886, 0, 0.5429], ["O", "4i", 0.4307, 0, 0.3218], ["O", "4i", 0.4843, 0, 0.1215]], "relaxed_in": "r²SCAN", "starting_structure": "a calculated one from the Materials Cloud three-dimensional crystals database, as copied in the data set Massive Atomic Diversity"}, "ground_state": {"method": "r²SCAN", "program": "our DFT code", "energy_above_hull_meV_per_atom": 28, "magnetic_order": "none"}, "run_times": {"this_property": ["Our DFT code, r²SCAN single point with Bader charges (30 atoms, 120 k-points): 21 s on 16 vCPUs (AMD EPYC)."]}}